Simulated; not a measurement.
{"formula": "Cs2GeCl6", "space_group": "Fm-3m", "property": "large polarons", "method": {"name": "r²SCAN+rVV10, by Fröhlich's model and Feynman's solution of it, from the band masses, the Born charges and the vibrations at Γ, with the response to a field in r²SCAN", "program": "dft", "known_error": "In our tests on six simple semiconductors and halides, the electrons' coupling lay within 20% of the value that follows from measurements in five (listed by Devreese, arXiv:cond-mat/0004497) and was half of it in CuCl (whose measured phonon we took from memory), and holes, edges of d or f bands and compounds of Pb, Bi or Po weren't tested."}, "notes": ["Masses are in electron masses, at the polar phonons' energy from each band edge, and α is the Fröhlich coupling. The model leaves out short-range forces, which can trap a carrier whatever its α.", "The remaining notes are on the crystal's structure and ground state.", "The gap of a halide in r²SCAN+rVV10 is typically 25 to 35% too narrow, by our tests."], "caution": "Some of these results are doubtful; see the notes after them.", "values": {"electron_frohlich_coupling": 2.86, "electron_polaron_binding_meV": 68, "electron_polaron_mass_m_e": 1.1, "hole_frohlich_coupling": 5.96, "hole_polaron_binding_meV": null, "hole_polaron_mass_m_e": null, "mean_longitudinal_polar_phonon_meV": 23}, "structure": {"cell": {"a": 10.147}, "sites": [["Cs", "8c", 0.25, 0.25, 0.25], ["Ge", "4a", 0, 0, 0], ["Cl", "24e", 0.2281, 0, 0]], "relaxed_in": "r²SCAN+rVV10", "starting_structure": "a measured one from the Crystallography Open Database"}, "ground_state": {"method": "r²SCAN+rVV10", "program": "dft", "energy_above_hull_meV_per_atom": 0, "magnetic_order": "none"}, "notes_on_the_results": {"notes": ["ε∞ is 2.89 and ε₀ is 4.97, and 1/ε∞ − 1/ε₀, as a mean over directions, is 0.145. The longitudinal polar modes that screen most lie between 11 and 40 meV. One mean stands for them only roughly.", "Electrons, at Γ: the conductivity mass is 0.60, and α uses ⟨√m⟩² = 0.60. Summed over the polar modes, α is 2.86, and with a mean phonon of 23 meV the length √(ħ/2mω) is 16.8 Å. The polaron is bound by 67.7 meV, and its mass is 1.1.", "Holes, at Γ: the conductivity mass is 2.3, and α uses ⟨√m⟩² = 2.6, over 3 bands. Summed over the polar modes, α is 5.96, and with a mean phonon of 23 meV the length √(ħ/2mω) is 8.1 Å. The polaron is bound by 151 meV, and its mass is 21. The bands' mixing, which is left out, would make the polaron heavier. By direction and band, the masses run from about 1.3 to 23 or more, so one mass stands for them only roughly. The polaron's binding and mass count as no value, since so strongly coupled a carrier may well trap itself and hop, which a large polaron's model doesn't describe."]}, "run_times": {"this_property": ["r²SCAN+rVV10 finite-difference Γ-point phonons with their ground state (9 atoms, 4×4×4 k-mesh): 16 s on 16 vCPUs (AMD EPYC).", "r²SCAN DFPT permittivity and Born charges with their ground state (9 atoms, 4×4×4 k-mesh, further k-points of its own for the field's response): 16 s on 4 vCPUs (AMD EPYC).", "r²SCAN+rVV10 single point with band energies (9 atoms, 4×4×4 k-mesh, bands at 49 k-points): 12 s on 4 vCPUs (AMD EPYC).", "Together these used 6.1 vCPU-minutes."]}}